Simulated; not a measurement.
{"fragment": "Co(Me-amd)", "formula": "CoC4H9N2", "abbreviations": {"Me-amd": "N,N'-dimethylacetamidinate, C4H9N2"}, "face": "Co(0001)", "about": "Part of a network of reactions for the thermal atomic layer deposition of Co on itself. The slab was cut from the crystal at rev-vdW-DF2's lattice (a = 2.478, c = 4.003 Å), and is 6.0 Å thick, with its lowest 50% of atoms held. It's a magnet in rev-vdW-DF2, with up to 1.7 μB on an atom, and the learned potentials that proposed its structures take no spin. In rev-vdW-DF2's tests of this slab with Cl, CO and an adatom, a finer k-mesh than the energies' moved an energy of adsorption by up to 0.02 eV (1.2%), a wider cell (where the site was the same) by 0.01 eV (0.7%), and more held layers by 0.02 eV (0.9%), where the percentages are of those energies' mean size. r²SCAN+rVV10 makes the clean slab a stronger magnet than rev-vdW-DF2 does (1.80 μB an atom against 1.67), and can stand apart on it: counted from CH₄ and H₂, it puts a C atom 0.67 eV higher, against at most 0.13 on the pure metals without spin.", "method": "Plane-wave PAW DFT. rev-vdW-DF2 made the structures and vibrations, from starts that learned potentials proposed, and r²SCAN+rVV10, optB88-vdW and RPBE are single points on those structures. optB88-vdW is close kin to rev-vdW-DF2, so their agreement shows little, and RPBE has no dispersion, so it binds large fragments too weakly. A star marks what is adsorbed. Each fragment is alone in its cell on a clean face, where a film that grows is crowded and rough. Energies are electronic, with no zero-point energy unless they say so. The slab is Co64, with its lowest 32 atoms held, in a cell of 0.85 nm² by 25 Å, with a dipole correction. Its k-mesh is 2×2 shifted for structures and 3×3 shifted for energies, which are extrapolated from a Gaussian smearing of 0.2 eV. Each energy had a search for lower electronic states. rev-vdW-DF2's also tested for a magnet, and the other methods have spin only where it found one. Free molecules and solids were relaxed in rev-vdW-DF2 too, in cells and meshes of their own, and each method has one cutoff for them and the slab. Atoms count as bonded within 1.22 times the sum of their covalent radii plus 0.1 Å, and hollows of different stacking aren't told apart. Wavenumbers are with the slab held still, so by the reduced mass the stretch of a bond to one of its atoms is too low, by up to about half where that atom is much the lighter.", "search": "The learned potential PET-MAD relaxed 112 starts, which were made by docking it at random sites. It then tried 96 changes to the lowest. Another learned potential relaxed 144 more starts. DFT relaxed 5 of the proposed structures.", "known_errors": ["Against 9 binding energies of H, O and small molecules on Ru, Rh and Ir, derived from measurements, the mean absolute error was 0.33 eV (29% of the mean size) in rev-vdW-DF2, 0.49 (43%) in r²SCAN+rVV10, 0.33 (29%) in optB88-vdW and 0.29 (25%) in RPBE. In rev-vdW-DF2, all of them were too strong. RPBE's error is mostly that of NH₃ and two alkanes, which it binds too weakly or not at all. In rev-vdW-DF2, 7 differences between them of over 0.2 eV (0.61 on average) were 25% off, and 100% had the right sign. So rev-vdW-DF2 missed our pass mark (0.2 eV and 25%, with differences under 50% off and 85% right in sign). Trends between faces are barely tested. No measured case had a halogen, a precursor or a large ligand, or was on Mo or a compound.", "In all 26 whole reactions that were checked against tabulated enthalpies (of metal halides, carbonyls and RuO₄), all four methods put the way from the gaseous precursor to the film too far uphill, by a mean 1.6 to 1.9 eV a molecule (47% to 57% of the mean size). Their spread doesn't show this error, and how it's shared among the steps is unknown.", "A random 75 early fragments were searched again, about three times as hard and from another seed. In rev-vdW-DF2 that found a state over 0.1 eV lower (3% of a mean formation energy) in 6 of them, by at most 0.8 eV. The larger ones among them had had about 50 to 65 starts on PET-MAD, where later ones have 112."], "first_starts_that_became_something_else_on_PET-MAD": {"Co(CH2NC(CH3)NCH2)* + 2 H*": 1, "Co(CH3NC(CH3)NCH2)* + H*": 1}, "formation_energy_eV": {"reaction": "Co(solid) + 4 CH4(g) + 2 NH3(g) → Co(Me-amd)* + 6.5 H2(g)", "rev-vdW-DF2": 4.17, "r²SCAN+rVV10": 4.51, "optB88-vdW": 3.98, "RPBE": 6.35, "range": "2.37 eV, 50% of their mean size (0.53 eV without RPBE)", "signs": "agree"}, "in_rev-vdW-DF2": {"bonded": "Co to 3 Co; N to 1 Co (×2)", "bonds_to_the_slab_Å": {"Co1–Co(s)": [2.19, 2.21, 2.42], "N6–Co(s)": [1.99], "N12–Co(s)": [2.09]}, "own_bonds_Å": {"C2–N6": 1.47, "N6–C7": 1.32, "C7–C8": 1.51, "Co1–N12": 1.98, "C7–N12": 1.38, "N12–C13": 1.48}, "bader_charge_e": -0.23, "bader_charges_e": {"Co1": 0.25, "C2": 0.31, "N6": -1.11, "C7": 0.96, "C8": 0.02, "N12": -1.09, "C13": 0.3}, "work_function_eV": {"clean": 5.21, "with_it": 3.46}, "d_band_centre_of_the_bonded_atoms_when_clean_eV": -1.39, "moment_of_the_cell_μB": {"clean": 106.89, "with_it": 108.39}, "largest_move_of_a_slab_atom_Å": 0.18, "wavenumbers_cm-1": "60 77 95 107 131 154 162 194 212 222 241 262 265 346 379 429 511 530 606 790 936 997 1011 1071 1083 1094 1110 1124 1290 1351 1367 1394 1403 1415 1422 1430 1442 1458 1508 2875 2893 2928 2949 2956 2966 2976 3001 3078", "poses_and_their_eV_above_it_on_the_structures_mesh": [["Co to 3 Co; N to 1 Co (×2)", 0.0], ["Co to 3 Co; N to 2 Co", 0.07], ["Co to 3 Co; N to 2 Co; C to 1 Co; N to 1 Co", 0.24], ["Co to 3 Co; N to 1 Co; C to 1 Co; N to 2 Co", 0.36], ["Co to 3 Co; N to 1 Co (×2); C to 1 Co", 0.54]], "structure_Å": "Co1 0.00 0.00 1.68; C2 -0.05 -4.28 2.84; H3 0.81 -4.66 2.26; H4 0.32 -4.02 3.84; H5 -0.79 -5.09 2.91; N6 -0.59 -3.11 2.14; C7 -1.29 -2.23 2.83; C8 -1.80 -2.52 4.22; H9 -1.34 -1.85 4.97; H10 -1.61 -3.56 4.52; H11 -2.88 -2.36 4.25; N12 -1.61 -1.01 2.26; C13 -2.58 -0.17 2.99; H14 -2.27 0.02 4.03; H15 -2.64 0.80 2.48; H16 -3.58 -0.62 2.98; Co(s) -1.68 -0.90 0.18; Co(s) 0.92 -0.96 -0.05; Co(s) -0.41 1.34 -0.03; Co(s) -0.38 -3.07 0.16"}, "run_times": ["a search for a fragment's poses with the learned potential PET-MAD (80 atoms): 812 s on 16 vCPUs (Intel Xeon).", "relaxations with a learned potential, and not DFT (80 atoms): 26 s on one shared H100.", "rev-vdW-DF2 relaxation of a slab, 6 runs (64 to 80 atoms): 82 to 513 s each on 16 vCPUs (AMD EPYC, Intel Xeon).", "rev-vdW-DF2 single point on a slab, with a search for lower electronic states, 4 runs (64 to 80 atoms): 125 to 548 s each on 16 vCPUs (AMD EPYC, Intel Xeon).", "r²SCAN+rVV10 single point on a slab, with a search for lower electronic states, 2 runs (64 to 80 atoms): 301 to 416 s each on 16 vCPUs (AMD EPYC).", "optB88-vdW single point on a slab, with a search for lower electronic states, 2 runs (64 to 80 atoms): 136 to 277 s each on 16 vCPUs (AMD EPYC).", "RPBE single point on a slab, with a search for lower electronic states, 2 runs (64 to 80 atoms): 103 to 183 s each on 16 vCPUs (AMD EPYC).", "rev-vdW-DF2 force constants of an adsorbate by finite differences in the DFT code, 3 runs (80 atoms): 552 to 1,223 s each on 16 vCPUs (AMD EPYC, Intel Xeon)."]}